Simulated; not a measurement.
{"formula": "AgSCN", "space_group": "C2/c", "property": "surface energy and band edges", "of": {"face": "(1 1 -1)", "termination": "S, with AgC at 0.54 Å beneath it as cut"}, "method": {"name": "r²SCAN on a slab, with HSE06 for the band edges that are marked so", "program": "dft", "known_error": "In our tests on ten faces, ionisation energies were on average 0.4 eV off in HSE06 and 0.8 in r²SCAN, and up to 1.1 and 1.7 too low (MgO), and seven faces' affinities 0.3 and 0.4 eV off on average, and up to 0.9 and 1.2; the surface energy is untested."}, "notes": ["The cut breaks 3.4 Ag–S (2.94 Å) bonds per nm², besides 3.4 Ag–S (3.08 Å) contacts, for the two new faces together.", "The slab is bare and stoichiometric. A learned potential (PET-OMat) chose its cut and starting positions, from which r²SCAN relaxed it, with its middle held. A reconstruction may have been missed.", "The remaining notes are on the crystal's structure and ground state.", "r²SCAN puts Cu's and Ag's filled d levels too high, so such a compound's gap is typically 0.6 to 1.1 eV too narrow, and can close."], "caution": "Some of these results are doubtful; see the notes after them.", "values": {"surface_energy_J_per_m2": 0.097, "ionisation_energy_eV": 5.75, "electron_affinity_eV": 3.06, "ionisation_energy_hse06_eV": 6.24, "electron_affinity_hse06_eV": 2.78, "gap_at_face_eV": 2.69, "tensile_surface_stress_averaged_over_directions_N_per_m": 0.0, "outer_atoms_move_out_from_slab_middle_A": {"S": -0.05}}, "structure": {"cell": {"a": 8.723, "b": 8.075, "c": 8.14, "beta": 94.03}, "sites": [["Ag", "8f", 0.0957, 0.1427, 0.0996], ["C", "8f", 0.1425, 0.3934, 0.6106], ["N", "8f", 0.0572, 0.2977, 0.548], ["S", "8f", 0.2392, 0.0311, 0.802]], "relaxed_in": "r²SCAN", "starting_structure": "a measured one from the Crystallography Open Database", "slab": {"atoms": 80, "thickness_A": 24.5, "surface_cell": {"a": 5.94, "b": 9.83, "gamma": 89.8}}}, "ground_state": {"method": "r²SCAN", "program": "dft", "energy_above_hull_meV_per_atom": 268, "magnetic_order": "none"}, "notes_on_the_results": {"notes": ["The face is weakly bound and r²SCAN lacks long-range dispersion forces, so its surface energy may be too low."]}, "run_times": {"this_property": ["The learned potential PET-OMat, first guess at the structure, which DFT may not use (16 atoms): 11 s on 4 vCPUs (Intel Xeon).", "The learned potential PET-OMat, screening and relaxations of candidate slabs, 3 runs (at most 128 atoms): from 2.7 min (1 face) to 13 min (15 faces) on 16 vCPUs (AMD EPYC), summing to 20 min.", "r²SCAN relaxation in a fixed cell, 8 runs (cell with vacuum): from 20 s (48 atoms, 4 k-points, 5 steps) to 1.7 min (80 atoms, 6 k-points, 15 steps) on 16 vCPUs (AMD EPYC), summing to 7.0 min.", "r²SCAN single point, 11 runs (cell with vacuum): from 13 s (48 atoms, 6 k-points) to 32 s (96 atoms, 6 k-points) on 16 vCPUs, summing to 4.0 min.", "r²SCAN single point, 4 runs: from 10 s (16 atoms, 54 k-points) to 40 s (48 atoms, 4 k-points, cell with vacuum) on 4 vCPUs (AMD EPYC), summing to 79 s.", "r²SCAN single point with band energies, 4 runs (cell with vacuum): from 87 s (80 atoms, 12 k-points, bands at 22 k-points) to 97 s (80 atoms, 9 k-points, bands at 20 k-points) on 16 vCPUs (AMD EPYC), summing to 6.1 min.", "r²SCAN single point with band energies, 2 runs (16 atoms, bands at 1 k-point): 11 s (30 k-points) and 12 s (32 k-points) on 4 vCPUs (AMD EPYC).", "HSE06 single point with band energies (16 atoms, 32 k-points, bands at 2 k-points): 22 s on 16 vCPUs (AMD EPYC).", "HSE06 single point, 2 runs (48 atoms, cell with vacuum): 12 min (4 k-points) and 19 min (6 k-points) on 16 vCPUs (AMD EPYC).", "HSE06 single point, 2 runs (64 atoms, 4 k-points, cell with vacuum): 16 to 18 min each on 32 vCPUs (AMD EPYC).", "Together these used 37 vCPU-hours.", "These runs were for 4 cuts of its faces together."]}}